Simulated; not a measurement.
{"formula": "Pb2Bi2Te5", "space_group": "P-3m1", "property": "relaxed structure and formation energy", "method": {"name": "r²SCAN+rVV10", "program": "dft", "known_error": "On layered crystals in our tests, it missed measured formation enthalpies by 0.08 eV per atom and volumes by 1.9% on average. Its competing phases and elements may have used any of our builds. Put on one zero, their energies agreed within 0.13 meV per atom in nine of ten, but about one magnetic run in fifty ended in another state."}, "notes": ["The hull is built from a list of measured and predicted phases of these elements, in the same method. Most of those were relaxed by a learned potential and then loosely by DFT, which in a few left the potential's cell as it was.", "Without spin–orbit coupling, which lowers free atoms of Tl, Pb, Bi and Po, the cohesive energy is too high.", "A label such as Te1 counts that element's sites, in the structure's order.", "The formation energy is relative to fcc Pb, rhombohedral Bi and trigonal Te.", "The relaxed crystal is itself among the listed phases, one from the Materials Project."], "caution": "Some of these results are doubtful; see the notes after them.", "values": {"formation_energy_eV_per_atom": -0.301, "energy_above_hull_meV_per_atom": 68, "cohesive_energy_eV_per_atom": 2.95, "band_gap_eV": 0.0, "states_at_fermi_level_per_eV_per_atom": 0.07, "unenhanced_sommerfeld_coefficient_mJ_per_K2_per_mol_of_atoms": 0.16, "density_g_per_cm3": 7.7, "volume_Å3_per_atom": 35.24, "magnetic_order": "none", "formation_energy_with_spin_orbit_eV_per_atom": -0.25, "band_gap_with_spin_orbit_eV": 0.0, "states_at_fermi_level_with_spin_orbit_per_eV_per_atom": null, "dimensions_of_bonding": 2, "is_polar": false, "nearest_neighbours_Å": {"Pb–Te": 3.02, "Bi–Te": 3.07}, "neighbours": {"Pb": "6 Te (3 at 3.02 and 3 at 3.61 Å)", "Bi": "6 Te (3 at 3.07 and 3 at 3.26 Å) [BiTe₆ octahedron, angles 86 to 93°]", "Te1": "6 Bi at 3.26 Å", "Te2": "3 Pb at 3.02 Å", "Te3": "3 Bi at 3.07 Å and 3 Pb at 3.61 Å"}, "lowest_mixture_of_other_formulas": [{"formula": "PbBi2Te4", "space_group": "R-3m", "share_of_atoms": 0.778, "formation_energy_eV_per_atom": -0.334, "structure_is_from": "the Materials Project"}, {"formula": "PbTe", "space_group": "Fm-3m", "share_of_atoms": 0.222, "formation_energy_eV_per_atom": -0.489, "structure_is_from": "the Materials Project"}], "energy_above_that_mixture_meV_per_atom": 68}, "measured": ["Measured on Bi2Pb2Te5 (Pb2Bi2Se5 type, P-3m1): density 8.1 g/cm³ (film, from lattice parameters, electron diffraction).", "Measured: formation enthalpy -225 kJ/mol."], "structure": {"cell": {"a": 4.455, "c": 18.454}, "sites": [["Pb", "2c", 0, 0, 0.3368], ["Bi", "2d", "1/3", "2/3", 0.1081], ["Te", "1a", 0, 0, 0], ["Te", "2d", "1/3", "2/3", 0.4227], ["Te", "2d", "1/3", "2/3", 0.8005]], "relaxed_in": "r²SCAN+rVV10", "before_relaxation": {"source": "a calculated one from the Materials Project", "space_group": "P-3m1", "cell": {"a": 4.519, "c": 18.407}, "sites": [["Pb", "2c", 0, 0, 0.3407], ["Bi", "2d", "1/3", "2/3", 0.1096], ["Te", "1a", 0, 0, 0], ["Te", "2d", "1/3", "2/3", 0.4275], ["Te", "2d", "1/3", "2/3", 0.7985]]}}, "notes_on_the_results": {"notes": ["DFT reaches this structure both by itself and after a learned potential has taken the relaxation's first steps. No distortion of lower symmetry was looked for, except any that an order of spins or orbitals brings, so the crystal may be unstable against one.", "The values with spin–orbit coupling rest on a further run, with no atom moved. All the others leave it out. In our tests on four compounds of Pb, formation energies lay 0.12 eV per atom below measured enthalpies on average without the coupling, and 0.03 below with it. Its states at the Fermi level have no value with spin–orbit coupling, since the further runs, on their own k-points, don't agree well enough with the ground state.", "The states at the Fermi level are averaged over about 0.1 eV. Its bands overlap so little that this average may be what gives it most of them, so they and the Sommerfeld coefficient are only rough.", "Through its 6 Te, Pb shares edges with 6 Pb and 3 Bi, and corners with 3 Bi. Through its 6 Te, Bi shares edges with 3 Pb and 9 Bi, and corners with 3 Pb and 3 Bi (Bi–Te–Bi 180°).", "The strongest bonds, judged by their lengths, form layers, and the shortest contact between those is Pb–Te at 3.61 Å.", "Another structure of this formula, one from Alexandria in space group P-3m1 too but with its atoms arranged differently, lies 60 meV per atom below the crystal. That structure has a formation energy of −0.360 eV per atom and 35.4 Å³ per atom, and is listed with 9 atoms in its primitive cell. On its own mesh of k-points, that structure's gap is 1.1 eV in r²SCAN+rVV10.", "No moments survive from a start with parallel spins.", "It has no gap, as the valence and conduction bands overlap, by at least 0.09 eV.", "With spin–orbit coupling any gap is at most 0.02 eV.", "Its bands, in r²SCAN+rVV10, touch or overlap only slightly, and that functional can close a real gap."]}, "run_times": {"relaxation_and_ground_state": ["r²SCAN+rVV10 single point, 4 runs (9 atoms, 36 k-points): from 5 s (light settings) to 13 s (spin-polarised) on 4 vCPUs (AMD EPYC), summing to 35 s.", "r²SCAN+rVV10 relaxation, 2 runs (9 atoms): 10 s (162 k-points, 6 steps) and 12 s (98 k-points, 8 steps) on 16 vCPUs (AMD EPYC).", "r²SCAN+rVV10 relaxation, 2 runs (9 atoms, 36 k-points): 15 s (7 steps) and 17 s (5 steps) on 4 vCPUs (AMD EPYC).", "r²SCAN+rVV10 single point with band energies, 3 runs (9 atoms, 98 k-points): from 6 s (bands at 58 k-points) to 12 s (bands at 312 k-points) on 16 vCPUs (AMD EPYC), summing to 27 s.", "r²SCAN+rVV10 single point with band energies (9 atoms, 98 k-points, bands at 36 k-points): 16 s on 4 vCPUs (AMD EPYC).", "r²SCAN+rVV10 single point with density of states (9 atoms, 98 k-points, 784-point k-mesh for the density of states): 12 s on 16 vCPUs (AMD EPYC).", "r²SCAN+rVV10+SOC single point with density of states (9 atoms, 98 k-points, 784-point k-mesh for the density of states): 31 s on 16 vCPUs (AMD EPYC).", "r²SCAN+rVV10+SOC single point with band energies, 2 runs (9 atoms, 98 k-points): 17 s (bands at 11 k-points) and 26 s (with a search for the band edges over many further k-points) on 16 vCPUs (AMD EPYC).", "Together these used 42 vCPU-minutes."]}}